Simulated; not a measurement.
{"formula": "LuSe", "space_group": "Fm-3m", "property": "surface energy and work function", "of": {"face": "(1 0 0)", "termination": "LuSe, with LuSe at 2.80 Å beneath it as cut"}, "method": {"name": "r²SCAN on a slab", "program": "dft", "known_error": "In our r²SCAN tests, work functions were 0.2 eV too low on average and up to 0.7 (37 faces of 16 crystals), and five elements' mean surface energies within 21% of measurement; compounds' are untested."}, "notes": ["The surface stress is rough: in our test on one face of a metal, it went from 0.8 to 1.9 N/m with the mesh and the thickness.", "The cut breaks 12.7 Lu–Se (2.80 Å) bonds per nm², for the two new faces together.", "The slab is bare and stoichiometric. A learned potential (PET-OMat) chose its cut and starting positions, from which r²SCAN relaxed it. A reconstruction may have been missed, and no other thickness was tried."], "caution": "The crystal's structure or ground state is in some doubt; see the notes after the results.", "structure": {"cell": {"a": 5.606}, "sites": [["Lu", "4a", 0, 0, 0], ["Se", "4b", 0.5, 0.5, 0.5]], "relaxed_in": "r²SCAN", "starting_structure": "a measured one from the Crystallography Open Database", "slab": {"atoms": 12, "thickness_A": 16.8, "surface_cell": {"a": 3.96, "b": 3.96, "gamma": 90.0}}}, "values": {"surface_energy_J_per_m2": 0.42, "work_function_eV": 2.92, "tensile_surface_stress_averaged_over_directions_N_per_m": 4.4, "outer_atoms_move_out_from_slab_middle_A": {"Lu": -0.15, "Se": 0.48}}, "ground_state": {"method": "r²SCAN", "program": "dft", "energy_above_hull_meV_per_atom": 48, "magnetic_order": "none"}, "notes_on_the_results": {"notes": ["The remaining notes are on the crystal's structure and ground state.", "Learned potentials relaxed some other structures of this formula and put them higher, and DFT didn't calculate them, so one may still be lower."]}, "run_times": {"this_property": ["The learned potential PET-OMat, first guess at the structure, which DFT may not use (2 atoms): 6 s on 4 vCPUs (AMD EPYC).", "The learned potential PET-OMat, screening and relaxations of candidate slabs, 3 runs (at most 112 atoms): from 20 s (1 face) to 31 s (7 faces) on 16 vCPUs (Intel Xeon), summing to 71 s.", "r²SCAN relaxation in a fixed cell, 5 runs (cell with vacuum): from 10 s (12 atoms, 100 k-points, 7 steps) to 95 s (32 atoms, 35 k-points, 7 steps) on 16 vCPUs, summing to 3.9 min.", "r²SCAN single point, 7 runs: from 28 s (2 atoms, 4,116 k-points) to 73 s (4 atoms, 2,352 k-points) on 4 vCPUs (Intel Xeon), summing to 6.0 min.", "r²SCAN single point, 3 runs (cell with vacuum): from 21 s (16 atoms, 140 k-points) to 81 s (32 atoms, 70 k-points) on 16 vCPUs (Intel Xeon), summing to 2.2 min.", "Together these used 2.4 vCPU-hours.", "These runs were for 5 cuts of its faces together."]}}